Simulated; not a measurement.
{"what": "The passage of one Ag atom through monolayer 1H-WSe₂ with two neighbouring Se vacancies in the upper face.", "series": ["Metals through monolayer 1H-WSe₂ with two neighbouring Se vacancies in the upper face (the metal changes)", "Ag through openings in monolayer 1H-WSe₂ (the opening changes)"], "method": "Plane-wave PAW DFT in our DFT code, with a smooth cutoff about 450 eV, Gaussian smearing of 0.01 eV, a dipole correction and a search for lower electronic states at each minimum and top. Structures, and every value that names no other method, are from r²SCAN+rVV10 on Γ alone, at its own lattice constant. The values of HSE06+rVV10, rev-vdW-DF2, RPBE are single points at those structures, and not their own minima or saddles. HSE06's rVV10 has our DFT code's own fitted damping. RPBE has no dispersion. Each value under energies includes the change that r²SCAN+rVV10 gave on a Γ-centred 3×3 k-mesh. The periodic cell is neutral, with one guest, and the sheet free-standing, with no substrate, metal film or field. Energies are static, with no zero-point or thermal terms, and with collinear spin and no spin–orbit coupling.", "search": "The learned potential PET-MAD-S 1.6 proposed the structures: it dropped the atom on up to ten spots of each face (or of one, where they're alike) and put it at 16 random places in the sheet, all within 2.3 Å of the defect's middle, and relaxed 14 ways through, of which 2 had their minima relaxed in DFT. The minima and tops given here were then relaxed in r²SCAN+rVV10, with every atom free and the cell fixed, the tops by a climbing elastic band. The atom was also dropped into the widest channel in r²SCAN+rVV10 itself. The path is the lowest over all those hops, which may be joined through copies by symmetry. Hops that looked far lower than the highest weren't climbed. No path was tried on which the atom stays behind in place of one of the sheet's, so a lower route may exist.", "lab_check": "The barriers are unchecked, as we found no measured one for a metal's passage through a known opening. Against related measurements, mostly on supported sheets or bulk crystals, r²SCAN+rVV10 missed two of our marks. Taking a top under the free atom's energy plus 0.3 eV as passable, it gave 4 of 5 reported outcomes (3 of them inferred with DFT's help), but not the only one that was blocked, Au at bilayer silica. For K on graphene it gave a binding 46% (0.46 eV) stronger, and a height just over 7% lower, than those on graphite, against marks of 25% and 7%. It met our marks on 6 bond lengths in graphene's holes (1.2% off on average; 4 are EXAFS fits of N-doped carbon powders) and on adatoms' sites and magnetism (5 of 6 right, but not Co's site).", "known_errors": "The search can miss a lower path or minimum. A second one, with other random starts and twice the effort, moved 5 of 58 random cases' barriers by over 0.1 eV: one down by 0.4 eV (53%), and four up by 8 to 14%. Another learned potential led DFT to a barrier over 0.1 eV lower in 2 of 27 (by 4 to 5%), and to such a deeper minimum in 1 of 28 (by 7% of its binding). Cells about twice as large moved 10 barriers by 0.05 eV on average (1.5% of their mean, but 45% of the smallest), and their binding energies by up to 7%, though the cases that depend most on the k-mesh weren't among them. In 4 cases VASP, on the same structures, differed by up to 0.02 eV in the barrier (at most 8%) and up to 0.13 eV in the binding energy (29% of that one).", "definitions": "A minimum counts if the guest has pulled none of the sheet's atoms from its place and lies within 3.1 Å of the defect's axis, or else only where no other was found. A landing is the lowest such one that an atom dropped from that side relaxed into, which can lie within the sheet, or at which the proposed paths stopped at over 2.2 Å from the middle on that side, if the way from there has the same top. A barrier is the path's top over that landing, so it leaves out the energy to get away again afterwards. The binding energy is the free atom's and the empty sheet's, less that of the deepest minimum that counts, which needn't lie on the path. A height is over the sheet's middle plane, as that lies about the atom. The solid metal is fcc Ag.", "empty_sheet": {"cell": "W27Se52", "unstrained_lattice_constant_A": 3.299, "faces_are_alike": false, "widest_straight_channel_radius_to_the_nuclei_A": 1.67, "cell_moment_muB": {"r²SCAN+rVV10": 0.0, "HSE06+rVV10": 0.0, "rev-vdW-DF2": 0.0, "RPBE": 0.0}, "highest_filled_and_lowest_empty_level_from_the_upper_vacuum_eV": {"r²SCAN+rVV10": [-5.39, -4.25], "HSE06+rVV10": [-5.62, -4.1]}, "about": "This is the lowest form that was found from starts near the plain cut. One whose atoms have hopped to other sites could be lower.", "largest_move_as_the_opening_relaxed_A": 0.35}, "free_atom_moment_muB": {"r²SCAN+rVV10": 1.0, "HSE06+rVV10": 1.0, "rev-vdW-DF2": 1.0, "RPBE": 1.0}, "energies": {"barrier_from_above_eV": {"r²SCAN+rVV10": 4.36, "HSE06+rVV10": 4.6, "rev-vdW-DF2": 4.26, "RPBE": 4.34}, "barrier_from_below_eV": {"r²SCAN+rVV10": 2.65, "HSE06+rVV10": 2.85, "rev-vdW-DF2": 2.59, "RPBE": 2.91}, "binding_energy_eV": {"r²SCAN+rVV10": 2.52, "HSE06+rVV10": 2.51, "rev-vdW-DF2": 2.15, "RPBE": 1.33}, "top_over_the_free_atom_eV": {"r²SCAN+rVV10": 1.85, "HSE06+rVV10": 2.08, "rev-vdW-DF2": 2.11, "RPBE": 3.01}, "deepest_minimum_over_the_solid_metal_eV": {"r²SCAN+rVV10": 0.65}, "top_over_the_solid_metal_eV": {"r²SCAN+rVV10": 5.01}, "deepest_minimum_over_an_adatom_on_the_perfect_sheet_eV": {"r²SCAN+rVV10": -1.81, "HSE06+rVV10": -1.91, "rev-vdW-DF2": -1.57, "RPBE": -1.26}, "top_over_an_adatom_on_the_perfect_sheet_eV": {"r²SCAN+rVV10": 2.56, "HSE06+rVV10": 2.69, "rev-vdW-DF2": 2.7, "RPBE": 3.07}}, "agreement": {"barrier_from_above": "The 4 functionals span 0.34 eV (8% of r²SCAN+rVV10's value), and agree on the sign.", "binding_energy": "The 4 functionals span 1.19 eV (47% of r²SCAN+rVV10's value), and agree on the sign.", "top_over_the_free_atom": "The 4 functionals span 1.16 eV (63% of r²SCAN+rVV10's value), and agree on the sign."}, "rates": {"about": "log₁₀ of the passages a second of an atom at the upper landing, by Arrhenius's law with an assumed, and not calculated, attempt frequency of 10¹³ per second. It leaves out getting away on the far side, and the atom's leaving by easier ways.", "at_100_C": {"r²SCAN+rVV10": -45.9, "HSE06+rVV10": -49.1, "rev-vdW-DF2": -44.5, "RPBE": -45.6, "spread_in_decades": 4.6}, "at_400_C": {"r²SCAN+rVV10": -19.6, "HSE06+rVV10": -21.4, "rev-vdW-DF2": -18.9, "RPBE": -19.5, "spread_in_decades": 2.5}}, "landing_from_above": {"height_A": 2.05, "nearest_neighbours_A": {"W": [2.76, 2.81, 2.83]}, "guest_hirshfeld_moment_muB": 0.08, "guest_bader_charge_e": 0.03, "largest_move_of_a_sheet_atom_A": 0.17, "cell_moment_muB": {"r²SCAN+rVV10": 1.0, "HSE06+rVV10": 1.0, "rev-vdW-DF2": 1.0, "RPBE": 1.0}, "highest_filled_and_lowest_empty_level_from_the_upper_vacuum_eV": {"r²SCAN+rVV10": [-4.46, -4.08], "HSE06+rVV10": [-4.74, -3.96]}}, "landing_from_below": {"height_A": -3.61, "nearest_neighbours_A": {"Se": [2.69, 2.73, 2.73]}, "guest_hirshfeld_moment_muB": 0.01, "guest_bader_charge_e": 0.45, "largest_move_of_a_sheet_atom_A": 0.08, "cell_moment_muB": {"r²SCAN+rVV10": 1.0, "HSE06+rVV10": 1.0, "rev-vdW-DF2": 1.0, "RPBE": 1.0}, "highest_filled_and_lowest_empty_level_from_the_upper_vacuum_eV": {"r²SCAN+rVV10": [-4.68, -4.38], "HSE06+rVV10": [-4.91, -4.25]}}, "top_of_the_path": {"height_A": -1.69, "nearest_neighbours_A": {"Se": [2.34, 2.5, 2.7], "W": [2.61, 2.84, 3.21]}, "guest_hirshfeld_moment_muB": 0.04, "guest_bader_charge_e": 0.06, "sheet_bonds_opened": ["Se–W from 2.49 to 4.67 Å"], "largest_move_of_a_sheet_atom_A": 1.25, "cell_moment_muB": {"r²SCAN+rVV10": 1.0, "HSE06+rVV10": 1.0, "rev-vdW-DF2": 1.0, "RPBE": 1.0}, "highest_filled_and_lowest_empty_level_from_the_upper_vacuum_eV": {"r²SCAN+rVV10": [-4.97, -4.56], "HSE06+rVV10": [-5.22, -4.43]}, "energy_of_bending_the_sheet_alone_eV": 4.73}, "path": {"about": "From above to below, in r²SCAN+rVV10, without the finer mesh. Energies count from the landing from above, and the images' include the smearing's entropy.", "steps": [{"minimum_eV": 0.0, "height_A": 2.05, "nearest_neighbours_A": {"W": [2.76, 2.81, 2.83]}}, {"hop": "climbed", "top_eV": 4.33, "images_height_A": [2.05, 1.54, 0.51, -0.73, -1.69, -2.69, -3.38, -3.69, -3.61], "images_eV": [0.0, 2.45, 3.63, 4.17, 4.33, 3.69, 1.95, 1.89, 1.72], "images_cell_moment_muB": [1.0, 1.0, 1.0, 1.0, 1.0, 1.0, 1.0, 1.0, 1.0]}, {"minimum_eV": 1.72, "height_A": -3.61, "nearest_neighbours_A": {"Se": [2.69, 2.73, 2.73]}}], "crosses_this_far_from_the_axis_A": 1.2}, "structures": {"about": "Cartesian positions in Å, from r²SCAN+rVV10, of the guest and of 24 of the sheet's atoms about its way.", "cell": [[14.846, 8.572, 0.0], [-14.846, 8.572, 0.0], [0.0, 0.0, 17.0]], "empty": ["W 2.30 -0.55 -0.15", "Se 3.95 -1.41 1.60", "Se 4.11 -1.41 -1.70", "Se -3.97 1.44 1.63", "Se -4.11 1.45 -1.69", "W -0.72 -0.41 -0.25", "Se 0.80 -1.45 -1.93", "W -2.35 2.32 -0.11", "Se -0.86 1.42 -1.93", "W 0.68 2.27 -0.15", "Se 2.18 1.26 1.59", "Se 2.45 1.41 -1.73", "Se 0.75 4.13 1.60", "Se 0.83 4.26 -1.70", "W 4.04 2.34 0.04", "W -2.40 -3.26 -0.02", "Se -0.74 -4.16 1.63", "Se -0.80 -4.28 -1.69", "W 0.84 -3.19 -0.11", "Se 2.41 -4.18 1.62", "Se 2.46 -4.30 -1.70", "W -4.03 -0.44 -0.02", "Se -2.20 -1.27 1.57", "Se -2.45 -1.41 -1.76"], "landing_from_above": ["Ag 0.66 -1.34 1.93", "W 2.39 -0.56 -0.08", "Se 4.02 -1.44 1.66", "Se 4.12 -1.42 -1.69", "Se -3.99 1.45 1.60", "Se -4.14 1.45 -1.72", "W -0.81 -0.27 -0.23", "Se 0.78 -1.43 -1.78", "W -2.38 2.34 -0.15", "Se -0.87 1.48 -1.98", "W 0.66 2.28 -0.15", "Se 2.22 1.32 1.61", "Se 2.45 1.41 -1.70", "Se 0.74 4.14 1.60", "Se 0.84 4.26 -1.71", "W 4.06 2.35 0.04", "W -2.40 -3.26 0.00", "Se -0.75 -4.20 1.65", "Se -0.81 -4.29 -1.67", "W 0.88 -3.30 -0.08", "Se 2.46 -4.24 1.66", "Se 2.48 -4.31 -1.70", "W -4.06 -0.44 -0.04", "Se -2.27 -1.25 1.60", "Se -2.45 -1.41 -1.75"], "landing_from_below": ["Ag 0.96 0.55 -3.76", "W 2.30 -0.62 -0.14", "Se 3.95 -1.44 1.61", "Se 4.12 -1.42 -1.71", "Se -3.97 1.47 1.61", "Se -4.14 1.45 -1.70", "W -0.65 -0.37 -0.26", "Se 0.80 -1.48 -1.94", "W -2.38 2.39 -0.14", "Se -0.89 1.43 -1.94", "W 0.62 2.30 -0.14", "Se 2.15 1.24 1.57", "Se 2.44 1.41 -1.68", "Se 0.73 4.14 1.61", "Se 0.83 4.27 -1.71", "W 4.06 2.34 0.04", "W -2.38 -3.27 -0.02", "Se -0.71 -4.17 1.61", "Se -0.81 -4.31 -1.69", "W 0.88 -3.26 -0.14", "Se 2.43 -4.20 1.62", "Se 2.49 -4.34 -1.72", "W -4.03 -0.43 -0.02", "Se -2.16 -1.25 1.55", "Se -2.43 -1.40 -1.74"], "top_of_the_path": ["Ag 0.09 -0.43 -1.93", "W 2.50 -0.83 -0.47", "Se 3.97 -1.49 1.46", "Se 4.42 -1.50 -1.86", "Se -4.09 1.50 1.70", "Se -4.28 1.45 -1.66", "W -1.21 0.33 0.19", "Se 1.60 -2.07 -2.67", "W -2.57 2.45 -0.12", "Se -1.09 1.77 -2.06", "W 0.63 2.28 -0.30", "Se 2.06 0.99 1.33", "Se 2.47 1.37 -1.87", "Se 0.73 4.03 1.53", "Se 0.81 4.36 -1.75", "W 4.00 2.28 -0.03", "W -2.43 -3.23 0.04", "Se -0.56 -4.02 1.50", "Se -0.82 -4.23 -1.72", "W 1.11 -3.29 -0.38", "Se 2.50 -4.20 1.51", "Se 2.67 -4.58 -1.80", "W -4.16 -0.41 0.09", "Se -2.32 -1.24 1.78", "Se -2.44 -1.28 -1.52"]}, "run_times": ["relaxation with r²SCAN+rVV10 in our DFT code (3 atoms): 8 s on 8 vCPUs (AMD EPYC).", "starting structures, relaxed by the learned potential PET-MAD-S 1.6 (79 atoms): 58 s on 4 vCPUs (AMD EPYC).", "r²SCAN+rVV10 relaxations in our DFT code, with searches for lower electronic states, 26 runs (79 to 80 atoms): 139 to 550 s each on 16 vCPUs (AMD EPYC).", "a search for resting places and paths, by the learned potential PET-MAD-S 1.6 (80 atoms): 1,366 s on 8 vCPUs (AMD EPYC).", "r²SCAN+rVV10 climbing elastic band in our DFT code, with a search for lower electronic states at its top, 3 runs (80 atoms): 2,529 to 2,776 s each on 16 vCPUs (AMD EPYC, Intel Xeon).", "single points in our DFT code, with searches for lower electronic states, by r²SCAN+rVV10, rev-vdW-DF2, RPBE, 5 runs (1 to 80 atoms): 30 to 1,287 s each on 16 vCPUs (AMD EPYC, Intel Xeon).", "HSE06+rVV10 single point in our DFT code, started from r²SCAN+rVV10's, with searches for lower electronic states, 4 runs (79 to 80 atoms): 34 to 46 s each on one H200.", "single points in our DFT code, with searches for lower electronic states, by r²SCAN+rVV10 (79 atoms): 478 s on 16 vCPUs (AMD EPYC).", "HSE06+rVV10 single point in our DFT code, started from r²SCAN+rVV10's, with searches for lower electronic states (1 atoms): 14 s on one H100.", "r²SCAN+rVV10 relaxation of the solid metal in our DFT code (1 atoms): 7 s on 8 vCPUs (AMD EPYC)."]}